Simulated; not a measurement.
{"formula": "NaAgC2", "space_group": "P4/mmm", "property": "band gap under pressure", "method": {"name": "r²SCAN, from cells of slightly less and more volume with the shape and atoms relaxed, at 0 K", "program": "dft", "known_error": "In our tests of r²SCAN on nine mostly stiff crystals without moments, the gap's dE/d ln V was on average 1.0 eV from the measured one and its dE/dP 7 meV per GPa, though a soft crystal's error per GPa can be many times that."}, "notes": ["The remaining notes are on the crystal's structure and ground state.", "In an intermetallic compound, boride, carbide or silicide of a transition metal, the gap in r²SCAN can be too wide as well as too narrow."], "values": {"gap_slope_with_pressure_meV_per_GPa": -166, "gap_slope_with_log_volume_eV": 4.56, "least_direct_gap_slope_with_log_volume_eV": 2.4, "hydrostatic_bulk_modulus_GPa": 27.5}, "structure": {"cell": {"a": 3.72, "c": 5.311}, "sites": [["Na", "1a", 0, 0, 0], ["Ag", "1d", 0.5, 0.5, 0.5], ["C", "2h", 0.5, 0.5, 0.1166]], "relaxed_in": "r²SCAN", "starting_structure": "a calculated one from the Materials Cloud three-dimensional crystals database, as copied in the data set Massive Atomic Diversity"}, "ground_state": {"method": "r²SCAN", "program": "dft", "energy_above_hull_meV_per_atom": 396, "band_gap_eV": 1.2, "magnetic_order": "none"}, "notes_on_the_results": {"notes": ["With 2% less and more volume (steps of 0.02 in ln V), and the shape and atoms relaxed, the pressure changes by +0.58 and −0.52 GPa, which is a bulk modulus of 27.5 GPa. Each 1% of volume changes a by 0.47% and c by 0.06%.", "The r²SCAN gap changes by −92 meV when squeezed and by +90 meV when stretched, so dE/d ln V is 4.56 eV and dE/dP is −165.6 meV per GPa.", "The least direct gap changes by −49 meV when squeezed and by +47 meV when stretched, so its dE/d ln V is 2.40 eV and its dE/dP is −87.2 meV per GPa."]}, "run_times": {"this_property": ["r²SCAN relaxation in a fixed cell, 5 runs (4 atoms, 490 k-points): from 9 s (1 step) to 14 s (4 steps) on 4 vCPUs (Intel Xeon), summing to 54 s.", "r²SCAN single point with band energies, 3 runs (4 atoms, 108 k-points, bands at 41 k-points): 6 to 7 s each on 4 vCPUs (Intel Xeon), summing to 20 s.", "Together these used 4.9 vCPU-minutes."]}}